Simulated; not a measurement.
{"formula": "Sc2Ru3Al2", "space_group": "C2/m", "property": "orbital make-up of the electronic states", "method": {"name": "r²SCAN, with Löwdin's projections of the states", "program": "our DFT code", "known_error": "In our tests on 61 crystals, our DFT code and VASP agreed within 0.05 eV on a centre and 1 point on a share nine times in ten, but another choice of orbitals often changes a share by 10 to 60% of itself, and typically moves a centre by 0.1 eV, or by 0.3 for an early metal's d and 0.7 for a metal's p."}, "notes": ["Our DFT code projects the states on free atoms' orbitals, made orthogonal by Löwdin's method, and our own script averages over energy, so counts and shares are approximate.", "A shell's centre is the mean energy of the middle 80% of its filled states, over all its element's atoms, and its marks are the means around their 10% and 90% points. Its count includes its share of the bonds, so a formally empty shell has one too.", "Energies are from the Fermi level, and states are counted down to −12 eV, or −17 for Sc 3d and Al 3p. A shell may have gaps between its marks, so its centre is a mean and needn't be a level. Weight in a distant band can pull a mark far out, and the centre too.", "Densities of states are of both spins, and are converged to about 5%, except beside narrow peaks and in dips. Those at the Fermi level are averaged over about 0.1 eV, so beside a steep edge they take in its tail.", "The rest of the states lies in shells that aren't named, such as most elements' outer s, or in no orbital, as between the atoms. Most metals' empty p shells aren't projected on, so their neighbours' counts and shares take in part of that weight.", "The d shell of Sc is wide enough to take in part of the neighbours' states, so its weight in the filled states and at the Fermi level can be too high."], "values": {"filled_shells": {"Sc 3d": {"electrons_per_atom": 1.8, "centre_eV": -2.11, "lower_mark_eV": -4.3, "upper_mark_eV": -0.6}, "Ru 4d": {"electrons_per_atom": 7.5, "centre_eV": -2.28, "lower_mark_eV": -4.0, "upper_mark_eV": -0.8}, "Al 3p": {"electrons_per_atom": 2.2, "centre_eV": -3.38, "lower_mark_eV": -6.3, "upper_mark_eV": -0.7}}, "states_at_the_fermi_level_per_eV_per_atom": 0.22, "mean_states_per_eV_per_atom_in_ranges_from_the_fermi_level": {"−1.5 to 0 eV": 0.9, "−0.3 to 0 eV": 0.31, "0 to 0.3 eV": 0.2, "0 to 1.5 eV": 0.41}, "shares_at_the_fermi_level_percent": {"Ru 4d": 47, "Sc 3d": 25, "Al 3p": 19, "the rest": 9}, "states_at_the_fermi_level_per_eV_per_atom_of_its_element": {"Sc 3d": 0.19, "Ru 4d": 0.24, "Al 3p": 0.14}}, "structure": {"cell": {"a": 7.878, "b": 4.343, "c": 6.677, "beta": 106.98}, "sites": [["Sc", "4i", 0.2951, 0, 0.8526], ["Ru", "2a", 0, 0, 0], ["Ru", "4i", 0.4118, 0, 0.3126], ["Al", "4i", 0.1177, 0, 0.3981]], "relaxed_in": "r²SCAN", "starting_structure": "a calculated one from the Alexandria database"}, "ground_state": {"method": "r²SCAN", "program": "our DFT code", "energy_above_hull_meV_per_atom": 58, "magnetic_order": "none"}, "notes_on_the_results": {"notes": ["Within 1.5 eV of the Fermi level the density of states, per eV and atom and averaged over about 0.1 eV, is highest (1.34) at −1.35 eV. Within 1.5 eV of the Fermi level it is lowest (0.19) at +0.10 eV."]}, "run_times": {"this_property": ["Our DFT code, r²SCAN single point with density of states (7 atoms, 600 k-points, 3,564-point k-mesh for the density of states): 29 s on 16 vCPUs (AMD EPYC)."]}}